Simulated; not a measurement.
{"formula": "C13H14N2O3", "space_group": "P-1", "property": "refractive index and optical absorption", "method": {"name": "r²SCAN+rVV10 by independent particles, moved to HSE06's gap, without excitons, local fields, phonons or spin–orbit coupling", "program": "dft", "known_error": "In our tests on three crystals of molecules or rare-gas atoms the refractive index was 6 to 9% too high, partly because their relaxed cells are denser than the measured ones."}, "notes": ["Local fields, which are strong in a molecule or a molecular ion, would lower the index most along its bonds, and can halve the birefringence, though they hardly changed a carbonate's.", "The onsets rest on HSE06's gap, which is too narrow in such crystals, and leave out excitons, which lower a real edge and so take back much of that error, or reverse it. In our two tests, that gap lay 0.3 and 0.4 eV above the measured edge of absorption.", "Coordinates of k are in the reciprocal axes of the conventional cell.", "The remaining notes are on the crystal's structure and ground state.", "In a crystal of molecules, the gap in r²SCAN+rVV10 was typically 35 to 45% narrower than by G₀W₀ in our tests."], "structure": {"cell": {"a": 4.199, "b": 10.472, "c": 13.524, "alpha": 75.1, "beta": 88.41, "gamma": 86.87}, "sites": [["C", "2i", 0.0148, 0.2447, 0.3146], ["C", "2i", 0.0256, 0.7639, 0.0953], ["C", "2i", 0.0626, 0.2499, 0.8022], ["C", "2i", 0.0612, 0.6665, 0.5331], ["C", "2i", 0.073, 0.3271, 0.9555], ["C", "2i", 0.0897, 0.3383, 0.372], ["C", "2i", 0.253, 0.9473, 0.6875], ["C", "2i", 0.2551, 0.3498, 0.7514], ["C", "2i", 0.2608, 0.4289, 0.9034], ["C", "2i", 0.2743, 0.8888, 0.9451], ["C", "2i", 0.2946, 0.4397, 0.3329], ["C", "2i", 0.3583, 0.4397, 0.8027], ["C", "2i", 0.4227, 0.0551, 0.6131], ["H", "2i", 0.0252, 0.8181, 0.2378], ["H", "2i", 0.0093, 0.3188, 0.0349], ["H", "2i", 0.0315, 0.9842, 0.7168], ["H", "2i", 0.0528, 0.9017, 0.9024], ["H", "2i", 0.2709, 0.104, 0.5489], ["H", "2i", 0.3342, 0.5093, 0.3779], ["H", "2i", 0.3208, 0.3568, 0.6722], ["H", "2i", 0.3359, 0.5006, 0.9422], ["H", "2i", 0.4023, 0.8972, 0.7521], ["H", "2i", 0.4206, 0.8063, 0.9293], ["H", "2i", 0.3839, 0.3937, 0.2014], ["H", "2i", 0.4054, 0.9789, 0.9228], ["H", "2i", 0.3591, 0.9831, 0.4171], ["H", "2i", 0.4865, 0.1299, 0.6513], ["O", "2i", 0.1144, 0.2503, 0.227], ["O", "2i", 0.1741, 0.8497, 0.634], ["O", "2i", 0.2087, 0.8666, 0.0519], ["N", "2i", 0.1902, 0.6683, 0.4557], ["N", "2i", 0.4412, 0.458, 0.2428]], "relaxed_in": "r²SCAN+rVV10", "starting_structure": "a measured one from the Crystallography Open Database"}, "values": {"refractive_index_at_long_wavelengths": 1.8, "electronic_permittivity": 3.3, "refractive_index_at_589_nm": 1.89, "refractive_index_at_589_nm_by_polarisation": {"at 41° from a": 1.52, "at 32° from c": 1.85, "at 50° from a": 2.31}, "birefringence_at_long_wavelengths": 0.602, "birefringence_at_589_nm": 0.789, "abbe_number": 9.2, "onset_of_direct_absorption_at_1_per_μm_eV": 3.11, "onset_above_band_gap_eV": 0.0, "onset_of_direct_absorption_at_10_per_μm_eV": 3.15, "direct_absorption_at_589_nm_per_μm": 0, "efficiency_of_an_ideal_solar_cell_0.5_μm_thick_by_direct_absorption_percent": 3.3}, "ground_state": {"method": "r²SCAN+rVV10", "program": "dft", "energy_above_hull_meV_per_atom": 220, "magnetic_order": "none"}, "notes_on_the_results": {"notes": ["Every transition is moved up by 0.69 eV, which makes the least direct gap 3.11 eV, as in HSE06. That is also its band gap.", "The transition across r²SCAN+rVV10's least direct gap, at the zone-boundary point k = (0.5, 0, 0.5), is allowed: its Kane energy 2|p|²/m is 1.30 eV, as a mean over polarisations. Another strong transition lies only 0.15 eV higher, and isn't counted.", "Some polarisation reaches 1 per μm at 3.11 eV, but from 4.07 to 4.31 eV none does, and only at 5.19 eV do they all. The first polarisation lies at 42° from a and the last at 33° from a, 75° apart. In between, the strongest absorption falls back to 0.00 per μm, at 4.17 eV.", "Up to 10 eV, the mean ε₂, smoothed by 0.1 eV, has 7 peaks, of which the lowest in energy and the most prominent are 2.9 at 3.3 eV, 3.3 at 3.9 eV, 1.8 at 4.6 eV and 2.9 at 5.4 eV.", "The mean indices, the absorption, its onsets and the efficiency are from n and k averaged over the three principal polarisations, whose permittivities are the eigenvalues of the complex tensor. The electronic permittivity is the mean of those eigenvalues in the static limit, and so needn't be the mean index squared.", "Sunlight (AM1.5G) offers 1.3 mA/cm² above the band gap of 3.11 eV, of which a film 500 nm thick on a mirror, with no reflection at its front, absorbs 1.3. With only the radiative loss of a perfect absorber with that gap, a film's efficiency would be 3.3%.", "At photon energies where a polarisation has a negative ε₁ and an ε₂ under 0.05, it reflects light and hardly absorbs it, so its k counts as zero in the absorption, the onsets and the efficiency.", "The remaining notes are on the crystal's structure and ground state.", "Its volume ends 9% smaller than in the measured structure from which it began. The calculation leaves out thermal and zero-point expansion."]}, "run_times": {"this_property": ["HSE06 single point with band energies (64 atoms, 20 k-points, bands at 4 k-points): 54 s on 32 vCPUs (Intel Xeon).", "r²SCAN+rVV10 single point with independent-particle optics (64 atoms, 32 k-points, 240 bands, k·p interpolation between the k-points): 1.7 min on 16 vCPUs (Intel Xeon).", "r²SCAN+rVV10 single point with independent-particle optics (64 atoms, 32 k-points, 1 k-point for the optics, 81 empty bands): 47 s on 16 vCPUs (Intel Xeon).", "Together these used 69 vCPU-minutes."]}}